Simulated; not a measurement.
{"formula": "Cs2NpBr5Cl", "space_group": "I4mm", "property": "refractive index and optical absorption", "method": {"name": "r²SCAN+rVV10 by independent particles, moved to HSE06's gap, without excitons, local fields, phonons or spin–orbit coupling", "program": "dft", "known_error": "We have no test on magnets, and in our tests on 54 other crystals with direct gaps over 1.2 eV, it missed the refractive index measured below the gap by 3% on average."}, "notes": ["In a magnet one shift for all transitions is crude, and those within an ion's own shell, which colour many such crystals, are missing. With Np, spin–orbit coupling could lower the edge by anything from almost nothing to about 1.2 eV, and no value from this spectrum is corrected for that. If p, d or f levels of Np form a band edge, spin–orbit coupling mixes them, which can brighten a weak or forbidden transition, though not one that parity forbids, and can shrink the spread between polarisations. r²SCAN+rVV10 misplaces the f levels of Np, so the transitions from or to them are unreliable.", "Spin–orbit coupling, which is left out, splits a partly filled f shell, and may change the gap and this spectrum markedly.", "The onsets share the error of HSE06's gap. We have no test on such magnets, and in our tests on four magnetic dioxides of actinides HSE06 missed the measured gap by 0.3 eV on average.", "The remaining notes are on the crystal's structure and ground state.", "A partly filled 5f shell has several states in r²SCAN, and a calculation can end in one that is up to 0.1 eV per atom above the lowest, with another gap and another ranking of the magnetic orders.", "The ground state's moments on neptunium are the spins alone, without the orbital moments that spin–orbit coupling brings. The real moments on neptunium, and their order, may be quite different, or they may vanish.", "r²SCAN puts the filled 5f levels of neptunium too high and the empty ones too low, so the real gap may be much wider than r²SCAN's, as it was by 1.5 to 2 eV in our tests of three dioxides.", "With spin–orbit coupling a gap in r²SCAN+rVV10 is usually too narrow, so it needn't be nearer the real one than the gap without.", "r²SCAN+rVV10 can choose the wrong magnetic order, or give one to a crystal that really has none."], "caution": "Some of these results are doubtful; see the notes after them.", "structure": {"cell": {"a": 7.731, "c": 10.853}, "sites": [["Cs", "4b", 0, 0.5, 0], ["Np", "2a", 0, 0, 0.2479], ["Br", "2a", 0, 0, 0.5019], ["Br", "8c", 0.2524, 0.2524, 0.2506], ["Cl", "2a", 0, 0, 0.0092]], "relaxed_in": "r²SCAN+rVV10", "starting_structure": "a calculated one from the Alexandria database"}, "values": {"refractive_index_at_long_wavelengths": 1.8, "electronic_permittivity": 3.25, "refractive_index_at_589_nm": 1.84, "refractive_index_at_589_nm_by_polarisation": {"across c": 1.85, "along c": 1.83}, "birefringence_at_long_wavelengths": 0.014, "birefringence_at_589_nm": 0.016, "abbe_number": 27, "onset_of_direct_absorption_at_1_per_μm_eV": 3.44, "onset_above_band_gap_eV": 0.16, "onset_of_direct_absorption_at_10_per_μm_eV": 4.44, "direct_absorption_at_589_nm_per_μm": 0, "efficiency_of_an_ideal_solar_cell_0.5_μm_thick_by_direct_absorption_percent": 0.5}, "ground_state": {"method": "r²SCAN+rVV10", "program": "dft", "energy_above_hull_meV_per_atom": 3, "magnetic_order": "antiferromagnetic"}, "notes_on_the_results": {"notes": ["Every transition is moved up by 1.55 eV, which makes the least direct gap 3.33 eV, as in HSE06. The band gap in HSE06 is 3.27 eV, and without phonons nothing is absorbed between the two.", "The transition across r²SCAN+rVV10's least direct gap is forbidden or nearly so: its Kane energy 2|p|²/m is under 0.01 eV. The first transition at that point whose mean Kane energy is 1 eV or more lies 2.75 eV higher.", "Some polarisation reaches 1 per μm at 3.42 eV, but from 3.53 to 3.92 eV none does, and only at 4.02 eV do they all. By axis, it is first reached at 3.45 eV across c and 3.42 eV along c. In between, the strongest absorption falls back to 0.00 per μm, at 3.77 eV.", "Up to 10 eV, the mean ε₂, smoothed by 0.1 eV, has 5 peaks, of which the lowest in energy and the most prominent are 0.78 at 4.5 eV, 3.8 at 6.1 eV, 2.6 at 8.0 eV and 4.1 at 9.5 eV.", "The order of its spins splits polarisations that the given structure makes alike, so the spread of the onsets is unsure, and the birefringence may owe something to that order.", "A weaker band lies below the main absorption, and the onset at 1 per μm may be either's.", "The remaining notes are on the crystal's structure and ground state.", "The spins lie 7.7 Å or more apart and hardly couple, so they would be paramagnetic at all but the lowest temperatures."]}, "run_times": {"this_property": ["HSE06 single point with band energies, 2 runs (18 atoms, 16 k-points, bands at 4 k-points, spin-polarised): 4.3 to 6.8 min each on 32 vCPUs (AMD EPYC).", "PBEsol+U single point, 2 runs (18 atoms, 4 k-points, spin-polarised): 17 to 24 s each on 4 vCPUs (Intel Xeon).", "PBEsol+U search for the lowest filling of the orbitals (18 atoms, 4 k-points, spin-polarised, light settings): 6.0 min on 4 vCPUs (Intel Xeon).", "r²SCAN+rVV10 single point with independent-particle optics, 2 runs (18 atoms, 64 k-points, spin-polarised): 81 s (1 k-point for the optics, 61 empty bands) and 16 min (134 empty bands, k·p interpolation between the k-points) on 16 vCPUs (Intel Xeon).", "Together these used 11 vCPU-hours."]}}